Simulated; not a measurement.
{"formula": "SrPtZn2", "space_group": "R3m", "property": "optical response and colour of a metal", "method": {"name": "r²SCAN", "program": "dft", "known_error": "In our tests on 21 metals, its reflectance near 633 nm missed the measured one by 4 percentage points in the median, but by 19 to 28 in copper, TiN and AuAl₂, and in an earlier test by 38 in VN."}, "notes": ["The spectrum is that of independent particles, without local fields or spin–orbit coupling. The free electrons' damping isn't calculated, but taken as 0.1 eV. The transitions between bands are smeared by 0.1 eV, and their lifetimes, which would smooth peaks and dips, are left out.", "A reflectance is a flat surface's at normal incidence, and the colour is that of its mirror reflection in daylight. They and ε are means over polarisations. The film is free-standing and has that mean ε, and the sunlight is AM1.5G. The sphere is far smaller than the wavelength, and a value for a range is a mean over photon energy.", "The lowest plasmon is taken as the first energy at which ε₁ rises through zero with an ε₂ under 2, or under 5 if that zero is sharp. The strongest peak of energy loss can lie far higher. Over 8 eV ε₁ often grazes zero, so the plasmon can be many eV wide, and another zero could have counted. Its energy hasn't been tested against measurement."], "caution": "The crystal's structure or ground state is in some doubt; see the notes after the results.", "structure": {"cell": {"a": 4.397, "c": 16.11}, "sites": [["Sr", "3a", 0, 0, 0], ["Pt", "3a", 0, 0, 0.1921], ["Zn", "3a", 0, 0, 0.5194], ["Zn", "3a", 0, 0, 0.811]], "relaxed_in": "r²SCAN", "starting_structure": "a calculated one from the Alexandria database"}, "values": {"unscreened_plasma_energy_of_free_electrons_eV": 5.32, "least_unscreened_plasma_energy_over_polarisations_eV": 3.21, "polarisation_of_plasmon_and_onset": "across c", "lowest_plasmon_eV": 10.68, "interband_onset_eV": null, "reflectance_percent": {"450 nm": 46, "550 nm": 61, "633 nm": 65, "650 nm": 65}, "permittivity_at_633_nm": {"ε1": -10, "ε2": 8.5}, "interband_ε2": {"0.5 eV": 63, "0.75 eV": 37, "1 eV": 33, "1.25 eV": 19, "1.5 eV": 14, "2 eV": 7.8, "3 eV": 4.9, "5 eV": 4.2}, "plasmonic_quality_−ε1/ε2_at_633_nm": 1.2, "colour_CIELAB": {"L*": 82, "a*": -2, "b*": 13, "C*": 13}, "sunlight_absorbed_by_an_opaque_piece_percent": 34, "daylight_through_a_10_nm_film_percent": 48, "width_of_hyperbolic_range_eV": 0.0, "absorption_of_a_small_sphere_in_water_um2_per_um3": {"400 to 700 nm": 32, "700 to 1350 nm": 5.9}, "mean_interband_ε2_from_800_to_2500_nm": 33}, "ground_state": {"method": "r²SCAN", "program": "dft", "energy_above_hull_meV_per_atom": 16, "magnetic_order": "none"}, "notes_on_the_results": {"notes": ["The free electrons' plasma energy is 5.32 eV (6.1 across c and 3.2 along c). The plasmon is given for light polarised across c, where the crystal conducts best. That polarisation's ε₁ first rises through zero at 4.26 eV, but with an ε₂ of 4.8 that is too damped to count as a plasmon. With such a loss a zero counts only if its width is under a fifth of its energy, and this one's width is more than that energy. The lowest zero that is sharp, or has little loss, is the plasmon at 10.68 eV.", "Up to 8 eV, the mean ε₂ of the transitions between bands has local peaks of 68 at 0.6 eV, 5.3 at 3.2 eV and 5.9 at 4.4 eV. For light polarised across c, the ε₂ of the transitions between bands is already over 1 at 0.3 eV, the lowest energy that is looked at, so no onset is given. A clear window, in which it stays under 1 just above the plasmon, is looked for only where the plasmon lies under 5 eV.", "At 633 nm, by axis, ε is −14 + 9.5i across c and −1.4 + 6.4i along c. Depending on the polarisation, it reflects 77% across c and 40% along c, a contrast of 36 points by the unrounded values.", "Between 0.5 and 5 eV, a small sphere of it in water absorbs with its most prominent peak at 3.73 eV, where its cross-section for each volume is 68 μm² per μm³ and ε is −2.1 + 3.9i for the polarisation that absorbs most. By 5 eV that cross-section has risen further, to 95. The sphere's plasmon needs ε₁ near −3.5 and a small ε₂.", "From 4.35 eV to 6.51 eV, ε₁ is negative for one polarisation and positive for another, and that is the widest of several such stretches. But to count as hyperbolic it has to be larger in size than ε₂ in both, and no such range is 0.05 eV wide. Within that stretch it comes nearest at 5.32 eV, where ε is −1.6 + 3.0i across c and 2.3 + 4.7i along c.", "The remaining notes are on the crystal's structure and ground state.", "The crystal lies 16 meV per atom above another structure of this formula, one built by analogy with a form of CaPtZn₂, in space group Pnma."]}, "run_times": {"this_property": ["r²SCAN single point with independent-particle optics (4 atoms, 700 k-points, 175-point k-mesh for the optics, 63 bands, k·p interpolation between the k-points): 47 s on 4 vCPUs (Intel Xeon)."]}}